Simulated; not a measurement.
{"formula": "BaCu4SnP2", "space_group": "P4/mmm", "property": "Mössbauer parameters", "of": {"nucleus": "119Sn"}, "method": {"name": "r²SCAN", "program": "dft", "known_error": "In our tests its isomer shifts missed 27 measured ones by 0.12 mm/s on average, and its splittings were typically a quarter off, and too large for tin(II)."}, "notes": ["The parameters are for atoms at rest. Velocities are for the γ ray of 23.87 keV. The splitting has the sign of eQVzz, for the excited level's tabulated quadrupole moment Q of −132 mb (Stone, IAEA, INDC(NDS)-0833, 2021).", "The isomer shift is against CaSnO₃ or SnO₂, from the density at the nucleus by a straight line that is fitted to the measured shifts of 27 sites. How well it ranks similar crystals hasn't been tested.", "Spin–orbit coupling is left out, which can move the gradients at and beside Sn. In our tests it moved some heavy elements' by next to nothing, and Bi's in Bi₂Se₃ by over half.", "The remaining notes are on the crystal's structure and ground state.", "r²SCAN puts grey tin, the reference for Sn, about 0.1 eV per atom too far below white tin, the metal (against the real difference in Mehl et al., arXiv:2010.07168). So a metal's formation energy can be about 0.1 eV too high for each Sn atom, as our fit to measured intermetallics also finds, with a wide scatter. That changes its energy above the hull only where elemental Sn is a competing phase."], "structure": {"cell": {"a": 4.027, "c": 9.356}, "sites": [["Ba", "1a", 0, 0, 0], ["Cu", "4i", 0, 0.5, 0.3124], ["Sn", "1b", 0, 0, 0.5], ["P", "2h", 0.5, 0.5, 0.2008]], "relaxed_in": "r²SCAN", "starting_structure": "a calculated one from the Alexandria database"}, "values": {"sites": {"Sn": {"isomer_shift_mm_per_s": 2.03, "quadrupole_splitting_mm_per_s": 0.35, "Vzz_1e21_V_per_m2": -4.25, "asymmetry": 0, "Vzz_axis": "along c"}}}, "ground_state": {"method": "r²SCAN", "program": "dft", "energy_above_hull_meV_per_atom": 48, "magnetic_order": "none"}, "notes_on_the_results": {"notes": ["At Sn, a coarser mesh of k-points changes the quadrupole splitting by 0.03 mm/s.", "By Löwdin's projections, Sn's valence shell holds 1.64 s and 3.11 p electrons, of which the p orbital along the axis of Vzz holds 1.09 electrons, and the two across it 1.01 each on average. These counts move charge from anions to cations, so they compare only between sites with like neighbours, and to about 0.03 electron. In our tests an imbalance of under 0.2 electron followed the gradient poorly. In a few test crystals an s electron was worth about +3.6 mm/s of shift, and a p electron −0.4."]}, "run_times": {"this_property": ["r²SCAN single point with electric field gradients (8 atoms, 2,700 k-points): 13 s on 16 vCPUs (AMD EPYC).", "r²SCAN single point with electric field gradients (8 atoms, 1,210 k-points): 25 s on 4 vCPUs (AMD EPYC).", "r²SCAN single point (8 atoms, 576 k-points): 22 s on 4 vCPUs (AMD EPYC).", "Together these used 6.6 vCPU-minutes."]}}